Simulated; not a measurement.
{"formula": "Ge5Si11", "space_group": "P1", "property": "point defect", "of": {"defect": "Al on Ge's site", "site": ["Ge", "1a", 0.4946, 0.4347, 0.6924]}, "method": {"name": "r²SCAN supercell at one k-point, searched from several starting structures in PBEsol, corrected for its size, and set against HSE06's band edges", "program": "VASP 6.6.1, with our DFT code for the band edges and the permittivity, and pydefect 0.10.1 for the correction", "known_error": "Twenty-four acceptors' levels were 0.26 eV from measured ones on average, and mostly too deep; formation energies were 0.5 eV off for Schottky and Frenkel pairs, nearly all in halides, and a like calculation of neutral oxygen vacancies was 0.8 eV off."}, "notes": ["Only the nearest neighbours are listed, so longer bonds may be left out."], "structure": {"cell": {"a": 6.746, "b": 10.303, "c": 10.304, "alpha": 81.78, "beta": 83.73, "gamma": 70.9}, "sites": [["Ge", "1a", 0, 0, 0], ["Ge", "1a", 0.0012, 0.2508, 0.2502], ["Ge", "1a", 0.0026, 0.8747, 0.3741], ["Ge", "1a", 0.3693, 0.6746, 0.7389], ["Ge", "1a", 0.3714, 0.4253, 0.4812], ["Ge", "1a", 0.3719, 0.0438, 0.6136], ["Ge", "1a", 0.4946, 0.4347, 0.6924], ["Ge", "1a", 0.5025, 0.1852, 0.4356], ["Ge", "1a", 0.8723, 0.7317, 0.5513], ["Ge", "1a", 0.8784, 0.3564, 0.674], ["Si", "1a", 0.0007, 0.6251, 0.1264], ["Si", "1a", 0.0001, 0.375, 0.8794], ["Si", "1a", 0.3711, 0.2931, 0.8656], ["Si", "1a", 0.3738, 0.547, 0.1103], ["Si", "1a", 0.3793, 0.17, 0.2312], ["Si", "1a", 0.3799, 0.7965, 0.3584], ["Si", "1a", 0.379, 0.9192, 0.9876], ["Si", "1a", 0.4967, 0.8105, 0.562], ["Si", "1a", 0.4994, 0.3132, 0.0637], ["Si", "1a", 0.4984, 0.0608, 0.8182], ["Si", "1a", 0.5018, 0.9369, 0.188], ["Si", "1a", 0.502, 0.5654, 0.3093], ["Si", "1a", 0.5016, 0.6868, 0.9424], ["Si", "1a", 0.8707, 0.2367, 0.0467], ["Si", "1a", 0.8692, 0.9836, 0.7971], ["Si", "1a", 0.8729, 0.8577, 0.1716], ["Si", "1a", 0.8732, 0.4874, 0.2966], ["Si", "1a", 0.874, 0.608, 0.9261], ["Si", "1a", 0.878, 0.1089, 0.4239], ["Si", "1a", 0.9922, 0.7503, 0.7564], ["Si", "1a", 0.9958, 0.4991, 0.4983], ["Si", "1a", 0.9956, 0.1209, 0.6269]], "relaxed_in": "r²SCAN", "starting_structure": "a calculated one from the Open Quantum Materials Database"}, "values": {"host_band_gap_eV": 1.08, "stable_charges": [0, -1], "transition_levels": [{"charges": "0/-1", "above_valence_band_eV": 0.03, "below_conduction_band_eV": 1.05, "kind": "shallow acceptor"}], "formation_energy_with_fermi_level_at_valence_band_top_eV": {"0": 0.85, "-1": 0.88}, "formation_energy_with_fermi_level_in_mid_gap_eV": 0.34, "growth_for_these_energies": {"favours_the_defect": "most", "chemical_potentials_from_elements_at_0_K_eV": {"Al": 0.0, "Ge": 0.0}, "in_equilibrium_with": ["the phases into which the crystal would decompose, in its place", "elemental Al", "elemental Si"]}}, "ground_state": {"method": "r²SCAN", "program": "our DFT code", "energy_above_hull_meV_per_atom": 7, "magnetic_order": "none"}, "notes_on_the_results": {"notes": ["Charges from +1 to −1 were calculated, in a supercell of 64 atoms whose images lie 10.3 Å apart. There, at one mean-value k-point, away from Γ, VASP relaxed eight defect structures with PBEsol, and then, with r²SCAN, the best at each charge that the defect held. A relaxation stops, often at its first step in the second functional, once it is predicted to gain under 4 meV more in the first or 8 meV in the second, and that gain is counted. One that runs out of steps may have up to 50 meV left. The size correction (after Kumagai and Oba) uses a static permittivity of 12.6 to 12.7 by axis. Of three sites it is on the one that is lowest at a charge of −1, by 0.12 and 0.15 eV in PBEsol. Its other charges were started only there, and on another site its levels may differ. Of the ten sites that Ge has, only three were calculated.", "Aligned by the mean electrostatic potential, HSE06's valence-band top lies 0.22 eV below r²SCAN's, and its conduction-band bottom 0.11 eV above r²SCAN's, whose gap is 0.75 eV with the supercell's settings. Unless it is said below, a deep level stays put while those edges move, so its depth changes by that edge's shift.", "The level (0/−1) is shallow: no deeper state of its hole was found by a search that began in PBEsol, and a hydrogen-like model with a calculated band mass of 0.36 free-electron masses binds it by roughly 0.03 eV.", "At a charge of −1, it has 1 Si at 2.42 Å and 3 Ge at 2.44 Å, where Ge had 1 Si at 2.39 Å and 3 Ge at 2.44 Å.", "These energies put the crystal 7 meV per atom above its competing phases of other formulas, which is within the functional's error, so it is taken as level with them, which narrows the chemical potentials' range or fixes them.", "With the Fermi level less than 0.20 eV below the conduction-band bottom its energy is below zero, so it would form until it had pushed the Fermi level back.", "The remaining notes are on the crystal's structure and ground state.", "At its size, the gap in r²SCAN is typically 20 to 40% too narrow, by our tests, and can be under half the real one."]}, "run_times": {"this_property": ["Our DFT code, r²SCAN single point (32 atoms, 18 k-points): 14 s on 16 vCPUs (AMD EPYC).", "Our DFT code, HSE06 single point with band energies (32 atoms, 16 k-points, bands at 7 k-points): 7.6 min on 32 vCPUs (AMD EPYC).", "Our DFT code, r²SCAN single point with band energies (32 atoms, 32 k-points, bands at 4 k-points): 20 s on 16 vCPUs (AMD EPYC).", "Our DFT code, r²SCAN DFPT Γ-point phonons, permittivity and Born charges with their ground state (32 atoms, 40 k-points, 105-point k-mesh for the density and further k-points of its own for the field's response): 24 min on 16 vCPUs (AMD EPYC).", "pydefect, finite-size charge corrections, 7 runs: 3 s each on 4 vCPUs (AMD EPYC), summing to 21 s.", "Its runs, timed or not, include those on the perfect crystal, and any on an element, but not those behind its hull of competing phases."]}}